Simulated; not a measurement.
{"formula": "Cs6PbBr8", "space_group": "R-3", "property": "band gap", "method": {"name": "HSE06, without phonons or spin–orbit coupling, but for the values that name the coupling", "program": "dft", "known_error": "In our tests on ten halides of Tl or Pb, HSE06 without spin–orbit coupling missed the measured gap by 0.3 eV on average, either way."}, "notes": ["HSE06's band edges were sought on its k-mesh, at points where the ground state's bands lie at or near their edges, and where its own levels pointed to a narrower gap. So a place that symmetry doesn't fix is usually taken from those bands, and is only rough.", "The change that spin–orbit coupling makes to the gap is from HSE06 made self-consistent with it.", "In our tests on five halides of Tl or Pb, HSE06's gap with the coupling was 0.4 to 1.0 eV narrower than the measured one.", "Coordinates of k are in the reciprocal axes of the conventional cell."], "values": {"band_gap_eV": 4.95, "gap_type": "indirect, but nearly direct", "valence_top_at": "near k = (0, 0, 1.09)", "conduction_bottom_at": "near k = (0.08, 0.38, 0.14)", "least_direct_gap_eV": 4.97, "least_direct_gap_at": "near k = (0, 0, 0.97)", "band_gap_with_spin_orbit_eV": 4.1, "gap_type_with_spin_orbit": "indirect", "least_direct_gap_with_spin_orbit_eV": 4.13}, "structure": {"cell": {"a": 10.367, "c": 20.815}, "sites": [["Cs", "18f", 0.0168, 0.407, 0.9187], ["Pb", "3a", 0, 0, 0], ["Br", "6c", 0, 0, 0.3442], ["Br", "18f", 0.0081, 0.2468, 0.082]], "relaxed_in": "r²SCAN+rVV10", "starting_structure": "a calculated one from the Alexandria database"}, "ground_state": {"method": "r²SCAN+rVV10", "program": "dft", "energy_above_hull_meV_per_atom": 31, "band_gap_eV": 4.46, "band_gap_with_spin_orbit_eV": 3.6, "magnetic_order": "none"}, "run_times": {"this_property": ["HSE06 single point with band energies, 2 runs (15 atoms): 14 s (2×2×2 k-mesh, bands at 4 k-points) and 15 s (9 k-points, bands at 3 k-points) on 16 vCPUs (AMD EPYC).", "HSE06+SOC single point with band energies (15 atoms, 9 k-points, bands at 3 k-points): 2.5 min on 32 vCPUs (Intel Xeon).", "Together these used 89 vCPU-minutes."]}}